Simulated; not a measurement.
{"formula": "La2Cu4AuGe3", "space_group": "P-4m2", "property": "optical response and colour of a metal", "method": {"name": "r²SCAN", "program": "dft", "known_error": "In our tests on 21 metals, its reflectance near 633 nm missed the measured one by 4 percentage points in the median, but by 19 to 28 in copper, TiN and AuAl₂, and in an earlier test by 38 in VN."}, "notes": ["The spectrum is that of independent particles, without local fields or spin–orbit coupling. The free electrons' damping isn't calculated, but taken as 0.1 eV. The transitions between bands are smeared by 0.1 eV, and their lifetimes, which would smooth peaks and dips, are left out.", "A reflectance is a flat surface's at normal incidence, and the colour is that of its mirror reflection in daylight. They and ε are means over polarisations. The film is free-standing and has that mean ε, and the sunlight is AM1.5G. The sphere is far smaller than the wavelength, and a value for a range is a mean over photon energy.", "r²SCAN puts the filled d bands of Cu too high, so any transitions from them begin too low, in a true metal by some tenths of an eV. r²SCAN misplaces the f levels of La, so the transitions from or to them are unreliable.", "The lowest plasmon is taken as the first energy at which ε₁ rises through zero with an ε₂ under 2, or under 5 if that zero is sharp. The strongest peak of energy loss can lie far higher. Over 8 eV ε₁ often grazes zero, so the plasmon can be many eV wide, and another zero could have counted. Its energy hasn't been tested against measurement."], "values": {"unscreened_plasma_energy_of_free_electrons_eV": 4.24, "least_unscreened_plasma_energy_over_polarisations_eV": 3.26, "polarisation_of_plasmon_and_onset": "across c", "lowest_plasmon_eV": 13.36, "interband_onset_eV": null, "reflectance_percent": {"450 nm": 47, "550 nm": 47, "633 nm": 52, "650 nm": 54}, "permittivity_at_633_nm": {"ε1": -2.5, "ε2": 14}, "interband_ε2": {"0.5 eV": 54, "0.75 eV": 47, "1 eV": 35, "1.25 eV": 25, "1.5 eV": 22, "2 eV": 14, "3 eV": 11, "5 eV": 8.2}, "plasmonic_quality_−ε1/ε2_at_633_nm": 0.17, "colour_CIELAB": {"L*": 75, "a*": 1, "b*": 1, "C*": 2}, "sunlight_absorbed_by_an_opaque_piece_percent": 42, "daylight_through_a_10_nm_film_percent": 30, "width_of_hyperbolic_range_eV": 0.0, "absorption_of_a_small_sphere_in_water_um2_per_um3": {"400 to 700 nm": 19, "700 to 1350 nm": 5.9}, "mean_interband_ε2_from_800_to_2500_nm": 35}, "structure": {"cell": {"a": 4.303, "c": 9.945}, "sites": [["La", "2g", 0, 0.5, 0.2425], ["Cu", "1a", 0, 0, 0], ["Cu", "1b", 0.5, 0.5, 0], ["Cu", "2g", 0, 0.5, 0.6327], ["Au", "1c", 0.5, 0.5, 0.5], ["Ge", "1d", 0, 0, 0.5], ["Ge", "2g", 0, 0.5, 0.8731]], "relaxed_in": "r²SCAN", "starting_structure": "a calculated one from the Alexandria database"}, "ground_state": {"method": "r²SCAN", "program": "dft", "energy_above_hull_meV_per_atom": 53, "magnetic_order": "none"}, "notes_on_the_results": {"notes": ["The free electrons' plasma energy is 4.24 eV (4.7 across c and 3.3 along c). The plasmon is given for light polarised across c, where the crystal conducts best. That polarisation's ε₁ first rises through zero at 2.10 eV, but with an ε₂ of 16 that is too damped to count as a plasmon. The lowest zero that is sharp, or has little loss, is the plasmon at 13.36 eV.", "For light polarised across c, the ε₂ of the transitions between bands is already over 1 at 0.3 eV, the lowest energy that is looked at, so no onset is given. A clear window, in which it stays under 1 just above the plasmon, is looked for only where the plasmon lies under 5 eV.", "The absorption of a small sphere of it in water has no strong, clear peak between 0.5 and 5 eV, but rises to 60 μm² per μm³ by 5 eV. The sphere's plasmon needs ε₁ near −3.5 and a small ε₂.", "From 2.36 eV to 3.53 eV, ε₁ is negative for one polarisation and positive for another, and that is the widest of several such stretches. But to count as hyperbolic it has to be larger in size than ε₂ in both, and no such range is 0.05 eV wide. Within that stretch it comes nearest at 2.92 eV, where ε is −2.5 + 13i across c and 2.6 + 11i along c."]}, "run_times": {"this_property": ["r²SCAN single point with independent-particle optics (10 atoms, 294 k-points, 147-point k-mesh for the optics, 159 bands, k·p interpolation between the k-points): 82 s on 4 vCPUs (AMD EPYC)."]}}